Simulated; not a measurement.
{"formula": "KTaO3", "space_group": "Pm-3m", "property": "the electronic and static permittivities, Born charges and optical vibrations at Γ", "method": {"name": "the dielectric response, starting from the crystal as relaxed in r²SCAN0", "program": "our DFT code", "run_in": "r²SCAN0", "as_run": ["Our DFT code calculated the response to a field and the vibrations at Γ by perturbation theory in r²SCAN0, for the relaxed crystal."], "by_quantity": ["birefringence: r²SCAN0, of the electrons alone, at long wavelengths; in size", "refractive index: r²SCAN0, of the electrons alone, at long wavelengths"], "in_general": "Perturbation theory gives the electronic permittivity and, except in most magnets, the Born charges. Where it can't take the ground state's functional, another stands in. Harmonic vibrations give the ions' part. Against measurements, r²SCAN's electronic permittivity was typically 5% off (HSE06's 2%), at worst 31% high or 66% low, and the top frequency 3%. Across 120 crystals, r²SCAN's static permittivity was typically 4% off below 20, and 21% above. Our DFT code gives the electrons' response and force constants. A repeat uses VASP. Our own scripts take slopes where runs give only forces or Berry phases, impose symmetry and sum rules, find the modes, and apply Gonze and Lee's formulas."}, "notes": ["Our DFT code calculated the response to a field and the vibrations at Γ by perturbation theory in r²SCAN0, for the relaxed crystal."], "caution": "Some of these results are doubtful; see the notes after them.", "structure": {"cell": {"a": 3.968}, "sites": [["K", "1a", 0, 0, 0], ["Ta", "1b", 0.5, 0.5, 0.5], ["O", "3c", 0, 0.5, 0.5]], "relaxed_in": "r²SCAN0", "starting_structure": "a measured one from the Crystallography Open Database"}, "values": {"electronic_permittivity": 4.28, "static_permittivity": null, "refractive_index": 2.068, "birefringence": 0, "lowest_optical_vibration_at_Γ_in_cm⁻¹": -8, "highest_vibration_at_Γ_without_the_longitudinal_shift_in_cm⁻¹": 545, "highest_vibration_at_Γ_with_the_longitudinal_shift_in_cm⁻¹": 827}, "notes_on_the_results": {"notes": ["Electronic permittivity ε∞, with the ions held: 4.28. Well below the gap and above the vibrations, the mean gives a refractive index of 2.068.", "Born charges in e, as means over directions: K +1.13, Ta +8.26, O −3.13 (principal values −6.13, −1.63 and −1.63).", "The static permittivity is too unsure to count as a result. A polar vibration, at 8i cm⁻¹, is too near zero to tell whether the crystal would distort, since for such a vibration a real frequency under 51 cm⁻¹ can't be told from an imaginary one. From the electrons and the real vibrations alone, the static permittivity would be 11.2.", "Optical vibrations at Γ, without the longitudinal shift, in cm⁻¹: 8i* (×3), 198* (×3), 281 (×3), 545* (×3). Those marked * are infrared-active. The lowest one's kinetic energy is 70% O and 27% Ta, and the highest one's 100% O. With the field that a long polar wave brings, the highest frequency in any direction is 827 cm⁻¹, and that vibration's kinetic energy is 92% O."], "on_the_method": {"caveats": ["The static permittivity is too unsure to count as a result. A polar vibration, at 8i cm⁻¹, is too near zero to tell whether the crystal would distort, since for such a vibration a real frequency under 51 cm⁻¹ can't be told from an imaginary one."]}}, "run_times": {"this_calculation": ["Our DFT code, r²SCAN0 DFPT Γ-point phonons with their ground state (5 atoms, 128 k-points): 75 s on 16 vCPUs (Intel Xeon).", "Our DFT code, r²SCAN0 single point (5 atoms, 54 k-points): 6 s on 16 vCPUs (Intel Xeon).", "Our DFT code, r²SCAN0 DFPT permittivity and Born charges with their ground state, 2 runs (5 atoms): 18 s (54 k-points) and 44 s (128 k-points) on 16 vCPUs (Intel Xeon).", "Together these used 38 vCPU-minutes."]}}